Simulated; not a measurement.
{"material": "amorphous Hf₅₁Ti₃₅Zr₁₄ oxide", "nominal_atomic_percent": {"Hf": 17.0, "O": 66.67, "Ti": 11.67, "Zr": 4.67}, "how_its_cells_were_made": "The learned potential PET-MAD-S 1.6 cooled 6 melts of about 100 atoms (starting temperature 3700 to 4400 K) at 81 to 98 K/ps, with its pressure corrected to DFT's, to 45% of their starting temperature, and then to 300 K in a few ps. VASP, in r²SCAN+rVV10 without spin, then relaxed each glass's atoms and volume at 0 K. Springs kept the hot anions from pairing. So fast a quench leaves more disorder than a real glass has, and the composition may really crystallise or unmix.", "cell": "Number 2 of 6. One cell's values scatter about the glass's.", "atoms_in_the_cell": {"Hf": 17, "O": 66, "Ti": 12, "Zr": 4}, "structure": {"method": "A learned potential's quench, last relaxed in r²SCAN+rVV10 by our DFT code.", "cubic_cell_side_angstrom": 10.534, "positions_angstrom": {"Hf": [[7.89, 8.17, 9.85], [1.38, 6.35, 4.13], [3.31, 7.46, 6.68], [3.36, 2.91, 9.75], [10.2, 8.49, 6.91], [5.86, 5.99, 1.13], [10.14, 6.01, 9.96], [1.9, 0.18, 7.8], [7.45, 3.13, 9.94], [3.34, 3.36, 2.59], [0.77, 2.74, 4.92], [6.65, 3.56, 3.2], [8.44, 0.22, 4.78], [5.99, 6.45, 5.16], [7.91, 0.56, 1.23], [0.42, 3.28, 8.09], [3.81, 4.09, 6.22]], "O": [[1.66, 10.0, 9.64], [0.33, 5.17, 8.36], [7.76, 7.05, 4.47], [6.51, 10.05, 4.92], [3.73, 9.31, 1.24], [2.58, 8.07, 4.63], [0.22, 9.79, 5.11], [1.4, 7.12, 10.39], [4.74, 1.98, 3.38], [3.85, 9.98, 3.61], [6.3, 4.81, 10.12], [8.25, 6.29, 9.2], [4.91, 2.46, 6.41], [1.17, 2.79, 2.34], [1.27, 1.94, 6.77], [9.81, 1.6, 4.05], [2.78, 3.76, 8.0], [5.89, 7.25, 9.59], [5.09, 4.33, 2.1], [5.55, 0.03, 7.17], [4.84, 5.75, 7.02], [7.6, 9.49, 8.32], [9.15, 4.17, 0.05], [1.71, 8.79, 6.96], [4.02, 6.92, 0.96], [8.3, 4.07, 4.3], [2.74, 3.3, 4.68], [3.11, 4.4, 0.53], [10.34, 6.76, 5.94], [10.34, 10.46, 7.83], [5.42, 4.56, 4.72], [9.73, 1.65, 1.28], [8.5, 9.87, 2.87], [0.75, 9.92, 1.95], [4.96, 8.16, 5.89], [7.05, 2.02, 4.67], [9.01, 9.9, 10.49], [0.62, 5.05, 1.01], [7.23, 3.6, 7.93], [1.94, 7.48, 2.38], [5.32, 2.56, 9.58], [2.53, 5.22, 2.91], [9.34, 2.27, 8.93], [3.48, 1.08, 8.71], [9.4, 7.49, 0.8], [5.07, 7.14, 3.36], [8.21, 1.24, 6.71], [7.66, 5.24, 6.25], [3.52, 7.96, 8.62], [6.91, 7.35, 7.04], [7.37, 5.57, 2.34], [6.06, 0.16, 1.78], [9.98, 6.68, 3.41], [7.3, 2.55, 1.5], [1.77, 1.02, 3.92], [8.52, 9.17, 6.01], [2.56, 5.82, 5.81], [6.9, 7.94, 1.17], [3.14, 0.13, 6.06], [0.31, 4.64, 4.5], [9.73, 3.37, 6.37], [5.29, 9.88, 9.85], [9.98, 8.0, 8.88], [3.45, 1.81, 1.12], [1.2, 2.67, 9.94], [7.27, 1.08, 9.73]], "Ti": [[4.41, 8.3, 10.09], [0.4, 0.98, 2.62], [7.91, 3.22, 6.1], [5.35, 0.8, 8.83], [0.11, 3.24, 0.78], [4.35, 0.42, 2.0], [8.73, 0.61, 8.36], [3.67, 8.17, 2.79], [2.02, 9.9, 4.81], [6.67, 9.1, 6.64], [2.26, 5.99, 1.12], [9.15, 5.69, 4.92]], "Zr": [[0.48, 8.96, 0.17], [6.65, 5.64, 8.15], [4.99, 0.9, 5.21], [8.33, 7.6, 2.58]]}}, "density": {"method": "The volume that VASP's r²SCAN+rVV10 gave after the learned potential's quench.", "known_error": "It was 4% from the measured density (root mean square) in 45 oxide glasses and dense films.", "g_per_cm3": 7.15}, "thermal_conductivity": {"method": "Calculated by the harmonic theory of Allen and Feldman, in r²SCAN+rVV10 without spin, by our plane-wave PAW DFT code. That relaxed the cell's atoms again at its volume, to 0.003 eV/Å, and found its force constants by perturbation theory, at 500 eV and Γ. They were interpolated to 4×4×4 wavevectors, with the long-ranged forces of the Born charges. A mode's diffusivity sums its couplings to the others by the heat flux, and we gave that sum's delta function a Gaussian's standard deviation of 1.2 meV, which is four spacings of the lower half of the modes. The modes have Bose–Einstein statistics, and the structure is frozen at every temperature. Anharmonicity, the long free paths of sound waves, any electrons' heat and a film's interfaces are left out.", "known_error": "It usually reads low, and it failed its check on films. For about 55 bulk oxide glasses at room temperature, it gave a median 0.8 of the measured value, and 0.65 to 1.1 for eight in ten. About a quarter of those were measured as diffusivities, which we multiplied by our own heat capacities. For 19 oxide and nitride films the median was 0.8 too, but that range was 0.5 to 1.6, and it predicted the changes between one laboratory's films no better than assuming none. In–Zn and In–Ga–Zn oxides read 0.45 to 0.75, and no oxide of Hf or Zr could be checked. Other temperatures are nearly unchecked, and the cold values can be much lower still, as Si₃N₄'s was at 100 K.", "at_300_k_w_per_m_k": 0.933, "along_x_y_and_z_at_300_k_w_per_m_k": [0.899, 0.974, 0.925], "by_temperature_w_per_m_k": {"100 K": 0.424, "150 K": 0.613, "200 K": 0.755, "250 K": 0.858, "300 K": 0.933, "400 K": 1.03, "500 K": 1.08, "600 K": 1.11}}, "dielectric_response": {"method": "Perturbation theory in r²SCAN+rVV10 by our DFT code, on a shifted 2×2×2 mesh, with the ions' part from the harmonic modes at Γ. One soft mode can dominate that part in a cell.", "known_error": "These weren't themselves checked against measurements. In 356 oxide cells both constants were a median 2% above those of a method in VASP, whose static constant erred by about 25% against measured oxides. That one was 1.6 to 1.8 times too high for five of nine films with much La or Zr, and only 0.4 to 0.6 of the four highest measured constants, those of Nb₂O₅, SrTa₂O₆, LaLuO₃ and a bismuth borate.", "electronic_dielectric_constant": 4.89, "static_dielectric_constant": 27.3, "mean_born_charges_e": {"Hf": 5.23, "O": -2.57, "Ti": 4.87, "Zr": 5.5}}, "run_times": ["r²SCAN+rVV10 relaxation, perturbation theory with a field and Allen–Feldman sums in our DFT code (99 atoms): 703 s on 16 vCPUs (AMD EPYC)."]}